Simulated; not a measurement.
{"formula": "NaSn2(PO4)3", "space_group": "R-3c", "property": "point defect", "of": {"defect": "interstitial O"}, "method": {"name": "HSE06 supercell at one k-point, with the atoms held where r²SCAN left them after a search in PBEsol, and corrected for its size", "program": "VASP 6.6.1, with our DFT code for the band gap and the permittivities, and pydefect 0.10.1 for the correction"}, "notes": ["Charges from +2 to −2 were calculated, in a supercell of 108 atoms whose images lie 8.9 Å apart. There, at one mean-value k-point, away from Γ, VASP relaxed 17 defect structures with PBEsol, and then, with r²SCAN, the best at each charge that the defect held. A relaxation stops, often at its first step in the second functional, once it is predicted to gain under 4 meV more in the first or 8 meV in the second, and that gain is counted. One that runs out of steps may have up to 50 meV left. The size correction (after Kumagai and Oba) uses a static permittivity of 6.2 to 6.7 by axis.", "VASP then ran HSE06 on four of the defect's structures and on the perfect cell, with the atoms held. Those are the states that were stable in r²SCAN or might become so, and the hybrid hasn't tested any other charge. The valence-band top is the perfect cell's highest level, moved by r²SCAN's step from its k-point to the true top, and the gap of 5.4 eV is HSE06's by our DFT code. These values leave out spin–orbit coupling, which hardly changes the ground state's gap.", "Each charge's spin was chosen at a k-point that splits degenerate levels, and in PBEsol unless another came close there, so a higher one may be the true one. Only its likeliest places were calculated, so a lower one may have been missed. Only the nearest neighbours are listed, so longer bonds may be left out.", "The remaining notes are on the crystal's structure and ground state.", "The gap in r²SCAN is typically 20 to 30% too narrow, by our tests."], "caution": "Some of these results are doubtful; see the notes after them.", "structure": {"cell": {"a": 8.673, "c": 22.231}, "sites": [["Na", "6b", 0, 0, 0], ["Sn", "12c", 0, 0, 0.1452], ["P", "18e", 0.2926, 0, 0.25], ["O", "36f", 0.0182, 0.2053, 0.1929], ["O", "36f", 0.0222, 0.1887, 0.9146]], "relaxed_in": "r²SCAN", "starting_structure": "a calculated one from the Materials Project"}, "values": {"host_band_gap_eV": 5.36, "stable_charges": [1, 0, -2], "transition_levels": [{"charges": "+1/0", "above_valence_band_eV": 1.27, "below_conduction_band_eV": 4.09}, {"charges": "0/-2", "above_valence_band_eV": 3.62, "below_conduction_band_eV": 1.74}]}, "ground_state": {"method": "r²SCAN", "program": "our DFT code", "energy_above_hull_meV_per_atom": 0, "magnetic_order": "none"}, "notes_on_the_results": {"notes": ["As the Fermi level rises through the gap, the defect's charge goes from +1 to 0, then −2. (+1/0) lies 1.27 eV above the valence-band top and 4.09 eV below the conduction-band bottom. (0/−2) lies 3.62 eV above the valence-band top and 1.74 eV below the conduction-band bottom. It takes more than one electron at once (negative U), and there the charge −1 lies 0.16 eV higher.", "Counting from the valence-band top, the study from r²SCAN's energies, in the same gap, has (+1/0) at 1.22 eV; (0/−2) at 3.52 eV.", "At a charge of −2, it has 1 P at 1.62 Å and 1 Sn at 2.24 Å, and one O atom has moved 1.2 Å away from it. At a charge of 0, it has 1 O at 1.48 Å. At a charge of +1, with one unpaired electron and 74% of the atoms' spin on one O, it has 1 O at 1.34 Å, and one Na atom has moved 1.1 Å away from it.", "At a charge of 0, HSE06 leaves a force of 0.9 eV/Å, net of any in the perfect cell, on an atom, so that state might gain up to some tenths of an eV by relaxing.", "HSE06 often makes so wide a gap too narrow, by a few tenths of an eV or, in the widest, by over 2 eV, so levels may lie further from one edge or both than is given, and one just inside the true gap may be missed.", "Another form of this crystal is 1 meV per atom lower, so this one may be unstable to a distortion that this supercell can't hold."], "on_the_method": {"known_error": "This sort of defect wasn't checked systematically, but donors' levels deeper than 0.1 eV were 0.3 eV from measured ones on average, and anion vacancies' 0.5 eV."}}, "run_times": {"this_property": ["Our DFT code, r²SCAN single point (36 atoms, 25 k-points): 17 s on 4 vCPUs (Intel Xeon).", "Our DFT code, HSE06 single point (36 atoms, 16 k-points): 93 s on 16 vCPUs (Intel Xeon).", "Our DFT code, r²SCAN single point with band energies (36 atoms, 50 k-points, bands at 4 k-points): 30 s on 16 vCPUs (Intel Xeon).", "Our DFT code, r²SCAN DFPT Γ-point phonons, permittivity and Born charges with their ground state (36 atoms, 25 k-points, further k-points of its own for the field's response): 47 s on 16 vCPUs (AMD EPYC).", "pydefect, finite-size charge corrections, 19 runs: 2 to 4 s each on 4 vCPUs (AMD EPYC), summing to 47 s.", "Its runs, timed or not, include those on the perfect crystal, and the semilocal search for the defect's structures."]}}